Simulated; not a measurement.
{"formula": "SrYZn2Ga2", "space_group": "P-3m1", "property": "relaxed structure and formation energy", "method": {"name": "r²SCAN", "program": "dft", "known_error": "On alloys and other crystals with few anions or none in our tests, it missed measured formation enthalpies by 0.05 eV per atom and volumes by 1.5% on average. Its competing phases and elements may have used any of our builds. Put on one zero, their energies agreed within 0.13 meV per atom in nine of ten, but about one magnetic run in fifty ended in another state."}, "notes": ["A learned potential took the relaxation's first steps, and DFT finished it. No distortion of lower symmetry was looked for, except any that an order of spins or orbitals brings, so the crystal may be unstable against one.", "The hull is built from a list of measured and predicted phases of these elements, in the same method. Most of those were relaxed by a learned potential and then loosely by DFT, which in a few left the potential's cell as it was.", "In our tests the cohesive energies of 22 transition metals missed by 0.4 eV per atom on average, and a compound carries its elements' errors in proportion.", "The states at the Fermi level are averaged over about 0.1 eV.", "Our list of phases has no other structure of this formula, so none was compared."], "values": {"formation_energy_eV_per_atom": -0.568, "energy_above_hull_meV_per_atom": 0, "cohesive_energy_eV_per_atom": 2.99, "band_gap_eV": 0.0, "states_at_fermi_level_per_eV_per_atom": 0.38, "unenhanced_sommerfeld_coefficient_mJ_per_K2_per_mol_of_atoms": 0.9, "density_g_per_cm3": 5.53, "volume_Å3_per_atom": 22.36, "magnetic_order": "none", "dimensions_of_bonding": 3, "is_polar": false, "nearest_neighbours_Å": {"Zn–Ga": 2.57, "Y–Zn": 3.02, "Sr–Ga": 3.44}, "neighbours": {"Sr": "6 Ga at 3.44 Å and 6 Zn at 3.47 Å", "Y": "6 Zn at 3.02 Å and 6 Ga at 3.04 Å", "Zn": "4 Ga (3 at 2.57 and 1 at 3.20 Å), 3 Y at 3.02 Å and 3 Sr at 3.47 Å", "Ga": "4 Zn (3 at 2.57 and 1 at 3.20 Å), 3 Y at 3.04 Å and 3 Sr at 3.44 Å"}, "shortest_distances_of_other_pairs_Å": {"Sr–Y": 3.9}, "lowest_mixture_of_other_formulas": [{"formula": "SrGa2", "space_group": "P6/mmm", "share_of_atoms": 0.333, "formation_energy_eV_per_atom": -0.602, "structure_is_from": "the Materials Project"}, {"formula": "YZnGa", "space_group": "P6_3mc", "share_of_atoms": 0.333, "formation_energy_eV_per_atom": -0.677, "structure_is_by_analogy": true}, {"formula": "SrYZn4", "space_group": "P6/mmm", "share_of_atoms": 0.333, "formation_energy_eV_per_atom": -0.375, "structure_is_by_analogy": true}], "energy_above_that_mixture_meV_per_atom": -16}, "structure": {"cell": {"a": 4.455, "c": 7.805}, "sites": [["Sr", "1a", 0, 0, 0], ["Y", "1b", 0, 0, 0.5], ["Zn", "2d", "1/3", "2/3", 0.2976], ["Ga", "2d", "1/3", "2/3", 0.7071]], "relaxed_in": "r²SCAN", "before_relaxation": {"source": "a calculated one from the Alexandria database", "space_group": "P-3m1", "cell": {"a": 4.513, "c": 7.756}, "sites": [["Sr", "1a", 0, 0, 0], ["Y", "1b", 0, 0, 0.5], ["Zn", "2d", "1/3", "2/3", 0.2969], ["Ga", "2d", "1/3", "2/3", 0.706]]}}, "notes_on_the_results": {"notes": ["The formation energy is relative to fcc Sr (ferromagnetic in r²SCAN, unlike the real metal; the moments lower that metal by about 8 meV per Sr atom), hcp Y (ferromagnetic in r²SCAN, unlike the real metal; the moments lower that metal by about 40 meV per Y atom), hcp Zn and α-Ga.", "The relaxed crystal is itself among the listed phases, one from Alexandria.", "No lower state came from starting with parallel spins."]}, "run_times": {"relaxation_and_ground_state": ["The learned potential PET-MAD, first guess at the structure, which DFT may not use (6 atoms): 14 s on 4 vCPUs (AMD EPYC).", "r²SCAN single point, 5 runs (6 atoms): from 6 s (288 k-points, light settings) to 13 s (847 k-points) on 4 vCPUs (AMD EPYC), summing to 48 s.", "r²SCAN relaxation (6 atoms, 375 k-points, 5 steps): 12 s on 4 vCPUs (AMD EPYC).", "r²SCAN single point with band energies (6 atoms, 375 k-points, bands at 202 k-points): 14 s on 4 vCPUs (AMD EPYC).", "Together these used 5.9 vCPU-minutes."]}}